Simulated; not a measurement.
{"series": "Capture at the levels of Li_Zn–v_O in crystalline InGaZnO₄, with Ga and Zn ordered in rows", "what_changes": "the charge", "about": "These values are gathered from the members' own records, and the series may have further members that aren't given here. A pair of members is compared in the methods that have both. The methods disagree on it if two put it in opposite orders, each by more than any stated margin, and it's otherwise too close to tell if one is within that margin. Signs are counted likewise. A percentage is null where the mean size is within the margin. Agreement between methods doesn't show that they're right.", "quantities": [{"quantity": "the level above the valence band, in eV", "methods_and_checks": ["DFT, in supercells of 120 to 224 sites, with the screened hybrid HSE06, r²SCAN with 1/ε∞ of exact exchange (DD-r²SCAN), the middle-range hybrid HISS and plain r²SCAN. Each has its own band edges and its own curves, along the line between the two charges' minima. A small v is a vacancy. HSE06's levels passed their lab check, missing 55 measured ones, mostly in Si, Ge and GaN, by 0.13 eV on average (10% of the gap), while HISS's and r²SCAN's failed it. HSE06's differences within a host missed by 0.14 eV, nearly their own mean size, its only three in oxides were about 0.4 eV too shallow, and no gate oxide or silicon nitride was checked."], "members": [{"member": "(+1/0)", "note": "It lies on site 4 of O's 4 kinds (3 In and 1 Zn at a mean 2.12 Å in the crystal). 0 is never the stable charge. Its own record has further notes. It's outside the gap in r²SCAN.", "HSE06": 2.87, "DD-r²SCAN": 3.45, "HISS": 3.59, "r²SCAN": 1.82}, {"member": "(0/-1)", "note": "It lies on site 4 of O's 4 kinds (3 In and 1 Zn at a mean 2.12 Å in the crystal). 0 is never the stable charge. It's outside the gap in r²SCAN.", "HSE06": 2.86, "DD-r²SCAN": 3.51, "HISS": 3.53, "r²SCAN": 1.88}], "agreement": {"margin": 0.03, "all methods": {"on_each_member's_sign": {"agree": 2, "disagree": 0}, "on_each_pair's_order": {"agree": 0}}, "DD-r²SCAN against HSE06": {"on_each_member's_sign": {"agree": 2, "disagree": 0}, "on_each_pair's_order": {"agree": 0, "disagree": 0}, "mean_difference": 0.615, "mean_absolute_difference_as_percent_of_the_mean_size": 21.5, "mean_absolute_difference_in_changes_between_members_as_percent_of_their_mean_size": null}, "HISS against HSE06": {"on_each_member's_sign": {"agree": 2, "disagree": 0}, "on_each_pair's_order": {"agree": 0, "disagree": 0}, "mean_difference": 0.695, "mean_absolute_difference_as_percent_of_the_mean_size": 24.3, "mean_absolute_difference_in_changes_between_members_as_percent_of_their_mean_size": null}, "r²SCAN against HSE06": {"on_each_member's_sign": {"agree": 2, "disagree": 0}, "on_each_pair's_order": {"agree": 0, "disagree": 0}, "mean_difference": -1.02, "mean_absolute_difference_as_percent_of_the_mean_size": 35.4, "mean_absolute_difference_in_changes_between_members_as_percent_of_their_mean_size": null}}}, {"quantity": "the mean of the two charges' relaxation energies, in eV", "methods_and_checks": ["DFT, in supercells of 120 to 224 sites, with the screened hybrid HSE06, r²SCAN with 1/ε∞ of exact exchange (DD-r²SCAN), the middle-range hybrid HISS and plain r²SCAN. Each has its own band edges and its own curves, along the line between the two charges' minima. A small v is a vacancy. These missed their lab check: 20 in HSE06, mostly in GaN, were too large by 0.17 eV on average (53% of their mean), as an offset and not a factor, though changes within a host were good to 28%."], "members": [{"member": "(+1/0)", "note": "It lies on site 4 of O's 4 kinds (3 In and 1 Zn at a mean 2.12 Å in the crystal). 0 is never the stable charge. Its own record has further notes. HSE06's, DD-r²SCAN's, HISS's and r²SCAN's rest on an extended curve.", "DD-r²SCAN": 1.01, "HISS": 1.08, "r²SCAN": 0.82}, {"member": "(0/-1)", "note": "It lies on site 4 of O's 4 kinds (3 In and 1 Zn at a mean 2.12 Å in the crystal). 0 is never the stable charge.", "HSE06": 0.87, "DD-r²SCAN": 0.95, "HISS": 1.04, "r²SCAN": 0.75}]}, {"quantity": "the classical barrier to capturing an electron, in eV, where the level is in the gap and the curves give one under 2.5", "methods_and_checks": ["DFT, in supercells of 120 to 224 sites, with the screened hybrid HSE06, r²SCAN with 1/ε∞ of exact exchange (DD-r²SCAN), the middle-range hybrid HISS and plain r²SCAN. Each has its own band edges and its own curves, along the line between the two charges' minima. A small v is a vacancy. These missed their lab check: half of 16 in HSE06 were 0.12 to 2.3 eV where the measured activation energy is under 0.09, so a high one doesn't show that the real capture is slow."], "members": [{"member": "(+1/0)", "note": "It lies on site 4 of O's 4 kinds (3 In and 1 Zn at a mean 2.12 Å in the crystal). 0 is never the stable charge. Its own record has further notes. HSE06's and DD-r²SCAN's rest on an extended curve.", "DD-r²SCAN": 0.03, "HISS": 0.09}, {"member": "(0/-1)", "note": "It lies on site 4 of O's 4 kinds (3 In and 1 Zn at a mean 2.12 Å in the crystal). 0 is never the stable charge.", "DD-r²SCAN": 0.03, "HISS": 0.06}]}, {"quantity": "the classical barrier to capturing a hole, in eV, where the level is in the gap and the curves give one under 2.5", "methods_and_checks": ["DFT, in supercells of 120 to 224 sites, with the screened hybrid HSE06, r²SCAN with 1/ε∞ of exact exchange (DD-r²SCAN), the middle-range hybrid HISS and plain r²SCAN. Each has its own band edges and its own curves, along the line between the two charges' minima. A small v is a vacancy. These missed their lab check: half of 16 in HSE06 were 0.12 to 2.3 eV where the measured activation energy is under 0.09, so a high one doesn't show that the real capture is slow."], "members": [{"member": "(+1/0)", "note": "It lies on site 4 of O's 4 kinds (3 In and 1 Zn at a mean 2.12 Å in the crystal). 0 is never the stable charge. Its own record has further notes."}, {"member": "(0/-1)", "note": "It lies on site 4 of O's 4 kinds (3 In and 1 Zn at a mean 2.12 Å in the crystal). 0 is never the stable charge."}]}]}